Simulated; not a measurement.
{"formula": "ZrNiB4", "space_group": "Cmmm", "property": "relaxed structure and formation energy", "method": {"name": "r²SCAN", "program": "dft", "known_error": "On alloys and other crystals with few anions or none in our tests, it missed measured formation enthalpies by 0.05 eV per atom and volumes by 1.5% on average. Its competing phases and elements may have used any of our builds. Put on one zero, their energies agreed within 0.13 meV per atom in nine of ten, but about one magnetic run in fifty ended in another state."}, "notes": ["A learned potential took the relaxation's first steps, and DFT finished it. No distortion of lower symmetry was looked for, except any that an order of spins or orbitals brings, so the crystal may be unstable against one.", "The hull is built from a list of measured and predicted phases of these elements, in the same method. Most of those were relaxed by a learned potential and then loosely by DFT, which in a few left the potential's cell as it was.", "In our tests the cohesive energies of 22 transition metals missed by 0.4 eV per atom on average, and a compound carries its elements' errors in proportion.", "The states at the Fermi level are averaged over about 0.1 eV.", "A label such as B1 counts that element's sites, in the structure's order."], "structure": {"cell": {"a": 7.129, "b": 9.119, "c": 3.272}, "sites": [["Zr", "4i", 0, 0.1966, 0], ["Ni", "4g", 0.3227, 0, 0], ["B", "4h", 0.1213, 0, 0.5], ["B", "4j", 0, 0.4057, 0.5], ["B", "8q", 0.2241, 0.3415, 0.5]], "relaxed_in": "r²SCAN", "before_relaxation": {"source": "a calculated one, made by putting other elements into a structure from the Materials Project or the Crystallography Open Database and relaxing it with the learned potential PET-OMat", "space_group": "Cmmm", "cell": {"a": 7.133, "b": 9.134, "c": 3.284}, "sites": [["Zr", "4i", 0, 0.1976, 0], ["Ni", "4g", 0.3215, 0, 0], ["B", "4h", 0.1212, 0, 0.5], ["B", "4j", 0, 0.4057, 0.5], ["B", "8q", 0.2247, 0.3412, 0.5]]}}, "values": {"formation_energy_eV_per_atom": -0.605, "energy_above_hull_meV_per_atom": 9, "cohesive_energy_eV_per_atom": 6.46, "band_gap_eV": 0.0, "states_at_fermi_level_per_eV_per_atom": 0.29, "unenhanced_sommerfeld_coefficient_mJ_per_K2_per_mol_of_atoms": 0.69, "density_g_per_cm3": 6.03, "volume_Å3_per_atom": 8.86, "magnetic_order": "none", "dimensions_of_bonding": 3, "is_polar": false, "nearest_neighbours_Å": {"B–B": 1.7, "Ni–B": 2.18, "Zr–B": 2.51}, "neighbours": {"Zr": "14 B (2 at 2.51, 8 at 2.58 and 4 at 2.64 Å), 4 Ni (2 at 2.92 and 2 at 3.04 Å) and 5 Zr (2 at 3.27, 1 at 3.59 and 2 at 3.69 Å)", "Ni": "10 B (2 at 2.18, 4 at 2.21 and 4 at 2.24 Å), 1 Ni at 2.53 Å and 4 Zr (2 at 2.92 and 2 at 3.04 Å)", "B1": "3 B (1 at 1.73 and 2 at 1.82 Å), 2 Ni at 2.18 Å and 4 Zr at 2.58 Å", "B2": "3 B (2 at 1.70 and 1 at 1.72 Å), 4 Ni at 2.24 Å and 2 Zr at 2.51 Å", "B3": "3 B (1 at 1.70, 1 at 1.71 and 1 at 1.82 Å), 2 Ni at 2.21 Å and 4 Zr (2 at 2.58 and 2 at 2.64 Å)"}, "lowest_mixture_of_other_formulas": [{"formula": "ZrB2", "space_group": "P6/mmm", "share_of_atoms": 0.5, "formation_energy_eV_per_atom": -1.063, "structure_is_from": "the Materials Project"}, {"formula": "Ni4B3", "space_group": "Pnma", "share_of_atoms": 0.292, "formation_energy_eV_per_atom": -0.283, "structure_is_from": "the Materials Project"}, {"formula": "B", "share_of_atoms": 0.208}], "energy_above_that_mixture_meV_per_atom": 9}, "notes_on_the_results": {"notes": ["The formation energy is relative to ω-Zr (lower in r²SCAN than its usual form), ferromagnetic fcc Ni and α-rhombohedral B.", "Another structure of this formula, one from Alexandria in space group Pbam, lies 2 meV per atom below the crystal, which counts as a tie, and has nearly the same volume.", "No lower state came from starting with parallel or opposed spins.", "Its electrons could fill whole bands, but these overlap the next by at least 0.72 eV."]}, "run_times": {"relaxation_and_ground_state": ["The learned potential PET-OMat, first guess at the structure, which DFT may not use (12 atoms): 8 s on 4 vCPUs (AMD EPYC).", "r²SCAN single point, 12 runs: from 6 s (12 atoms, 105 k-points, spin-polarised) to 38 s (24 atoms, 144 k-points, spin-polarised, light settings) on 4 vCPUs, summing to 2.9 min.", "r²SCAN relaxation (12 atoms, 336 k-points, 6 steps): 21 s on 4 vCPUs (Intel Xeon).", "r²SCAN single point with band energies (12 atoms, 432 k-points, bands at 347 k-points): 32 s on 4 vCPUs (Intel Xeon Platinum 8259CL).", "Together these used 16 vCPU-minutes."]}}